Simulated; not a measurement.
{"formula": "MnFeCoGe", "space_group": "F-43m", "property": "magnetic ground state among collinear orders", "method": {"name": "r²SCAN", "program": "dft", "known_error": "On metals of V to Ni other than oxides and halides in our tests, it told rightly whether a magnet has a net moment or is an antiferromagnet in 82 of 96, made strong magnets' net moments 14% too large on average, and gave moments to 13 of 22 that have no magnetic order. Its competing phases and elements may have used any of our builds. Put on one zero, their energies agreed within 0.13 meV per atom in nine of ten, but about one magnetic run in fifty ended in another state."}, "notes": ["The moments are spins alone, and a site's is that within a sphere whose radius is about 0.4 of its atom's shortest bond.", "The polarisation is averaged over about 0.1 eV.", "Moments that are too large can reverse the polarisation's sign, as they do in iron.", "r²SCAN puts the magnetic metals Cr, Fe and Co too low in energy beside many of their compounds, so one that has been made can seem unstable, most of all where that element is among its competing phases.", "In our tests r²SCAN made most magnetic metals' net moments too large, a few by over half. A weak moment can be several times too large, and even a large one may not be real."], "caution": "Some of these results are doubtful; see the notes after them.", "structure": {"cell": {"a": 5.672}, "sites": [["Mn", "4a", 0, 0, 0], ["Fe", "4c", 0.25, 0.25, 0.25], ["Co", "4d", 0.75, 0.75, 0.75], ["Ge", "4b", 0.5, 0.5, 0.5]], "relaxed_in": "r²SCAN", "starting_structure": "a calculated one from the Materials Project"}, "values": {"magnetic_order": "ferromagnetic", "kind_of_order_is_decided_in_this_method": true, "net_moment_μB_per_formula_unit": 4.04, "magnetisation_T": 1.03, "site_moments_μB": {"Mn": 2.97, "Fe": 0.21, "Co": 1.04}, "spin_polarisation_at_fermi_level_percent": 81, "list_of_orders": [{"order": "parallel spins", "energy_meV_per_magnetic_atom": 0}, {"order": "spins opposed in 1/4 of the Fe–Mn pairs at 2.46 Å and half of the Co–Fe pairs at 2.84 Å (1.4 μB on Fe)", "energy_meV_per_magnetic_atom": 37}, {"order": "spins opposed in 1/4 of the Fe–Mn pairs at 2.46 Å and 1/3 of the Co–Fe pairs at 2.84 Å (1.6 μB on Fe)", "energy_meV_per_magnetic_atom": 54}]}, "measured": ["Measured: ordered moment 1.95 μB (polycrystal, for Mn, 295 K, XMCD sum rules).", "Measured: ordered moment 0.82 μB (polycrystal, for Co, 295 K, XMCD sum rules).", "Measured: saturation moment per atom 1.05 μB (polycrystal, 3 K, vibrating sample magnetometry).", "Measured: saturation moment per atom 0.95 μB (quaternary Heusler, Y type, quoted from earlier experiment).", "Measured: saturation moment per atom 1.02 μB (polycrystal, 5 K, saturation magnetisation)."], "ground_state": {"method": "r²SCAN", "program": "dft", "energy_above_hull_meV_per_atom": 129}, "notes_on_the_results": {"notes": ["By their coarse meshes of k-points, the list's energies can be several meV off.", "This is the lowest state found from 17 collinear starts. The list's distances and energies, per Mn or Co atom, are from rougher runs with fewer k-points, on the structure relaxed from parallel spins. With the two compared states relaxed and with the full k-points, the best other state of short period lies 16.0 meV per Mn or Co atom higher. An order that turns over less often, as with two layers up and two down, or unevenly, as with one spin in four, lies closer to parallel spins, at +8.0 meV per Mn or Co atom with the full k-points, but isn't counted as the best other state. The list leaves out further states, from +79 up.", "It isn't a half-metal: the minority spin has a gap of 1.37 eV, but the Fermi level lies 0.17 eV below it."]}}